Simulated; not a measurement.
{"formula": "PrPdP", "space_group": "P6_3/mmc", "property": "Seebeck coefficient against doping and temperature", "of": {"carriers": "holes"}, "method": {"name": "Boltzmann equation at a constant relaxation time, on HSE06's bands without spin–orbit coupling, as our own script fitted them to its levels and r²SCAN's", "program": "Our DFT code and BoltzTraP2 26.3.1", "known_error": "In our tests on five undoped semimetals at 300 K, it had the wrong sign in two, and missed the measured coefficients by 8 to 79 μV/K, while it gave another, Fe₂VAl, a false gap of about 1 eV. In later tests with our DFT code on ScAs and WSi₂, whose bands overlap by over 1 eV, it had the right signs, and missed their small coefficients by up to 7 μV/K. Our only test on a doped crystal whose bands overlap by over 0.1 eV in r²SCAN was Cu₃SbSe₄, which is really a semiconductor, and there it missed measured coefficients by up to 370 μV/K. Those tests were with spin–orbit coupling."}, "notes": ["Each mass is that of one parabolic band with as many holes and the same conductivity or Seebeck coefficient. Those are of the holes alone, and count the undoped crystal's own among them.", "The values without an axis are for grains of all orientations side by side.", "While one sign of carrier conducts, the coefficient depends on how the relaxation time changes with energy, and not on its length. The second set of values has scattering in proportion to the density of states, which in doped crystals missed measurements by more, nearly always falling short, and sometimes had the wrong sign. Among undoped semimetals it had the measured sign in CoSi, NbP, NbAs, TaAs and ScAs, but on r²SCAN's bands not in Fe₂VAl.", "Doping only moves the Fermi level in the static crystal's bands, which is crude at 10²¹ per cm³. Phonon drag and polarons are left out, and whether the crystal can be so doped or so heated isn't calculated.", "The remaining notes are on the crystal's structure and ground state.", "Pr is calculated as trivalent, with its 4f electrons held in the core, so their moment and levels are left out. Its PAW file is pslibrary's, regenerated with an added f projector that was set by agreement with VASP."], "caution": "Some of these results are doubtful; see the notes after them.", "structure": {"cell": {"a": 4.229, "c": 7.975}, "sites": [["Pr", "2a", 0, 0, 0], ["Pd", "2c", "1/3", "2/3", 0.25], ["P", "2d", "1/3", "2/3", 0.75]], "relaxed_in": "r²SCAN", "starting_structure": "a calculated one from the Materials Project"}, "values": {"net_doping_per_cm3": [1e+18, 1e+19, 1e+20, 1e+21], "seebeck_coefficient_microvolt_per_K": {"300 K": [-8, -8, -7, -3], "600 K": [-15, -15, -14, -4], "900 K": [-19, -19, -18, -3]}, "seebeck_coefficient_with_scattering_by_density_of_states_microvolt_per_K": {"300 K": [20, 20, 20, 22], "600 K": [41, 41, 41, 40], "900 K": [55, 55, 55, 44]}, "seebeck_coefficient_by_axis_microvolt_per_K": {"a": {"300 K": [-7, -7, -6, -3], "600 K": [-11, -11, -10, -2], "900 K": [-11, -11, -10, 1]}, "c": {"300 K": [-16, -16, -16, -3], "600 K": [-43, -43, -40, -15], "900 K": [-71, -70, -68, -35]}}, "conductivity_over_relaxation_time_1e18_per_ohm_m_s": {"300 K": [140, 140, 140, 130], "600 K": [140, 140, 140, 130], "900 K": [140, 140, 140, 130]}, "conductivity_over_relaxation_time_by_axis_1e18_per_ohm_m_s": {"a": {"300 K": [180, 180, 180, 170], "600 K": [180, 180, 180, 170], "900 K": [180, 180, 180, 180]}, "c": {"300 K": [50, 50, 49, 42], "600 K": [52, 52, 51, 43], "900 K": [57, 57, 55, 45]}}, "undoped_seebeck_coefficient_microvolt_per_K": {"300 K": -8, "600 K": -15, "900 K": -19}, "undoped_seebeck_coefficient_with_scattering_by_density_of_states_microvolt_per_K": {"300 K": 20, "600 K": 41, "900 K": 55}, "undoped_seebeck_coefficient_by_axis_microvolt_per_K": {"a": {"300 K": -7, "600 K": -11, "900 K": -11}, "c": {"300 K": -16, "600 K": -43, "900 K": -71}}, "undoped_conductivity_over_relaxation_time_1e18_per_ohm_m_s": {"300 K": 140, "600 K": 140, "900 K": 140}, "undoped_conductivity_over_relaxation_time_by_axis_1e18_per_ohm_m_s": {"a": {"300 K": 180, "600 K": 180, "900 K": 180}, "c": {"300 K": 50, "600 K": 52, "900 K": 57}}, "undoped_carriers_of_each_sign_per_cm3": {"300 K": 9.6e+20, "600 K": 1e+21, "900 K": 1.1e+21}, "fermi_level_below_the_valence_band_top_eV": {"300 K": [1.18, 1.18, 1.19, 1.31], "600 K": [1.19, 1.2, 1.21, 1.32], "900 K": [1.22, 1.22, 1.23, 1.34]}, "conductivity_mass_in_electron_masses": {"300 K": [0.28, 0.28, 0.28, 0.32], "600 K": [0.29, 0.29, 0.29, 0.33], "900 K": [0.3, 0.3, 0.3, 0.34]}, "seebeck_mass_in_electron_masses": {"300 K": [0.23, 0.24, 0.25, 0.32], "600 K": [0.25, 0.25, 0.26, 0.32], "900 K": [0.28, 0.28, 0.28, 0.33]}, "overlap_of_these_bands_eV": 1.43}, "ground_state": {"method": "r²SCAN", "program": "our DFT code", "energy_above_hull_meV_per_atom": 0, "magnetic_order_without_4f_moments": "none"}, "notes_on_the_results": {"notes": ["The bands are r²SCAN's, corrected by a fit to HSE06's own levels at 58 k-points. Near the edges the fit misses a point that is left out of it by about 6 meV, on average.", "The bands have an overlap of 1.43 eV, against an overlap of 1.55 eV in r²SCAN. A narrow gap or an overlap can change much with the method, and these results with it. The 4f electrons of Pr are held in the core. That leaves out their moments, which would scatter the carriers, and their levels, which may lie in the gap and trap them.", "Within 0.3 eV of their top, the valence bands have maxima at Γ (one valley).", "These bands leave out spin–orbit coupling, which our DFT code can't give with the PAW files that we made to hold 4f in the core. It would change the coefficient wherever it splits or moves a band's edge. In VASP's r²SCAN, the bands have an overlap of 1.49 eV with it, and an overlap of 1.52 eV without.", "BoltzTraP2 interpolated the bands from 708 k-points that symmetry leaves distinct, and misses further points in and around the overlap by about 7 meV.", "If the real crystal has a gap, even HSE06 may leave it too narrow or closed, since the structure was relaxed without one, which can move the bonds that set it.", "The undoped crystal's own electrons and holes change the coefficient by 10 μV/K or more up to 10²¹ per cm³ at 300 K, up to 10²¹ at 600 K and up to 10²¹ at 900 K, and the second set's often at heavier doping and lower temperature too. Those values, of which some even have their sign reversed, hang on the overlap, and on giving electrons and holes the same relaxation time.", "The undoped values hang on the overlap, and the coefficient above all on the assumption that electrons and holes have the same relaxation time. At 300, 600 and 900 K the two sets disagree even in its sign, so the bands alone don't settle it.", "No doping that was calculated gives the coefficient the carriers' own sign, so they have no power factor."]}, "run_times": {"this_property": ["Our DFT code, r²SCAN single point with band energies, 7 runs (6 atoms, 600 k-points): from 10 s (bands at 36 k-points) to 26 s (bands at 244 k-points) on 4 vCPUs (Intel Xeon), summing to 2.1 min.", "Gaussian-process model of a hybrid's correction to the bands, 3 runs: 2 s each on 4 vCPUs (AMD EPYC), summing to 6 s.", "Our DFT code, HSE06 single point with band energies, 2 runs (6 atoms, 75 k-points, light settings): 1.7 min (bands at 20 k-points) and 1.9 min (bands at 28 k-points) on 16 vCPUs.", "BoltzTraP2, band interpolation and Boltzmann transport (6 atoms, 11 bands, 708 irreducible k-points): 56 s on 4 vCPUs (AMD EPYC).", "BoltzTraP2, band interpolation and search for valleys (6 atoms, 11 bands, 708 irreducible k-points): 46 s on 4 vCPUs (AMD EPYC).", "Together these used 74 vCPU-minutes."]}}